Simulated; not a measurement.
{"formula": "LuB2", "space_group": "P6/mmm", "property": "relaxed structure and ground state", "method": {"name": "PBEsol", "program": "dft", "in_general": "The crystal is relaxed with density functional theory in a plane-wave PAW code, using PBEsol, a GGA functional, with spin. DFT starts from a learned potential's guess (PET-MAD or PET-OMat) where that lies near the starting structure, and from the starting structure too where the guess goes far. A few collinear magnetic orders are tried wherever a moment survives, and the relaxation keeps the starting symmetry unless such an order lowers it. All this is at 0 K, for perfectly ordered crystals, without zero-point energy, spin–orbit coupling, a Hubbard U or long-range dispersion forces."}, "structure": {"cell": {"a": 3.21, "c": 3.652}, "sites": [["Lu", "1a", 0, 0, 0], ["B", "2d", "1/3", "2/3", 0.5]], "relaxed_in": "PBEsol", "starting_structure": "a measured one from the Crystallography Open Database", "before_relaxation": {"space_group": "P6/mmm", "cell": {"a": 3.244, "c": 3.706}, "sites": [["Lu", "1a", 0, 0, 0], ["B", "2d", "1/3", "2/3", 0.5]]}}, "values": {"volume_Å3_per_atom": 10.86, "density_g_per_cm3": 10.02, "formation_energy_eV_per_atom": -0.754, "band_gap_eV": 0.0, "magnetic_order": "none"}, "measured": ["Measured at an unlisted temperature: a = 3.244 Å and c = 3.706 Å (High Temperatures-High Pressures 22, 453, 1990; COD 1510749). The relaxed volume is 3.5% smaller."], "notes_on_the_results": {"notes": ["Relaxed LuB₂: space group P6/mmm, 3 atoms in the primitive cell, 10.86 Å³ per atom, 10.02 g/cm³", "Neighbours: Lu has 12 B at 2.60 Å and 6 Lu at 3.21 Å. B has 3 B at 1.85 Å and 6 Lu at 2.60 Å.", "Formation energy: −0.754 eV per atom, from hcp Lu (space group P6_3/mmc) and α-rhombohedral B (space group R-3m).", "Magnetism: no moments. No lower state came from starting with parallel spins.", "Band gap (PBEsol): none, so it is a metal. The density of states at the Fermi level, averaged over about 0.1 eV, is 0.30 per eV per atom."]}, "run_times": {"this_calculation": ["PBEsol single point, 4 runs (3 atoms): from 3 s (294 k-points, spin-polarised) to 10 s (1,210 k-points, spin-polarised, light settings) on 4 vCPUs, summing to 20 s.", "PBEsol relaxation, 2 runs (3 atoms, 5 steps): 4 s (1,440 k-points) and 9 s (7,938 k-points) on 4 vCPUs (AMD EPYC).", "PBEsol single point with band energies (3 atoms, 1,584 k-points, bands at 448 k-points): 5 s on 4 vCPUs (AMD EPYC).", "Together these used 2.5 vCPU-minutes."]}}